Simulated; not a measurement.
{"formula": "Pt2GeO6", "space_group": "C2/m", "property": "effective masses", "method": {"name": "r²SCAN+rVV10 without spin–orbit coupling or phonons, as the bare bands' conductivity masses, averaged over each edge's carriers at 300 K", "program": "The DFT code and BoltzTraP2 26.3.1", "known_error": "We have no test on the edges of a gap that may lie between d levels, whose masses depend strongly on the functional."}, "notes": ["A carrier's mass is the harmonic mean over directions.", "The distance to the next band is the least at one k-point, among the states within 0.1 eV of the edge.", "Spin–orbit coupling on its heavy atoms can change the masses markedly.", "Coordinates of k are in the reciprocal axes of the conventional cell.", "The remaining notes are on the crystal's structure and ground state.", "In our tests on compounds of Rh, Ir, Pd, Pt or Au with oxygen or a halogen, the gap in r²SCAN+rVV10 was typically 30 to 50% narrower than HSE06's, which may itself be too wide."], "caution": "Some of these results are doubtful; see the notes after them.", "values": {"electron_mass_mₑ": 0.97, "electron_masses_by_direction_mₑ": {"at 30° from [101]": 0.6, "along b": 1.2, "at 11° from [10−1]": 1.8}, "electron_mass_within_layers_mₑ": 0.8, "electron_density_of_states_mass_mₑ": 1.0, "effective_density_of_conduction_states_at_300_K_per_cm3": 2.7e+19, "conduction_bottom_at": "Γ", "distance_to_the_next_conduction_band_eV": 1.4, "hole_mass_mₑ": 2.4, "hole_masses_by_direction_mₑ": {"at 23° from [101]": 0.98, "along b": 6.1, "at 19° from [10−1]": 13}, "hole_mass_within_layers_mₑ": 1.7, "hole_density_of_states_mass_mₑ": 5.0, "effective_density_of_valence_states_at_300_K_per_cm3": 2.8e+20, "valence_top_at": "zone-boundary point k = (1, 0, 0)", "distance_to_the_next_valence_band_eV": 0.61}, "structure": {"cell": {"a": 12.246, "b": 3.026, "c": 5.577, "beta": 95.34}, "sites": [["Pt", "4i", 0.3368, 0, 0.6712], ["Ge", "2a", 0, 0, 0], ["O", "4i", 0.1535, 0, 0.089], ["O", "4i", 0.1731, 0, 0.568], ["O", "4i", 0.4984, 0, 0.7755]], "relaxed_in": "r²SCAN+rVV10", "starting_structure": "a calculated one from the Alexandria database"}, "ground_state": {"method": "r²SCAN+rVV10", "program": "dft", "energy_above_hull_meV_per_atom": 107, "magnetic_order": "none"}, "notes_on_the_results": {"notes": ["The gap of these bands, 1.88 eV, is well under HSE06's with spin–orbit coupling, 3.29, so their edges may be other states than the real ones, or have other shapes."]}, "run_times": {"this_property": ["r²SCAN+rVV10 single point with band energies, 5 runs (9 atoms, 96 k-points): from 6 s to 12 s (both of those: bands at 320 k-points) on 16 vCPUs (AMD EPYC), summing to 46 s.", "BoltzTraP2, band interpolation and Boltzmann transport (9 atoms, 4 bands, 687 irreducible k-points): 18 s on 4 vCPUs (AMD EPYC).", "Together these used 13 vCPU-minutes."]}}